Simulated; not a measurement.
{"formula": "Ti6SnN", "space_group": "R-3m", "property": "plasma frequency and Fermi velocity", "method": {"name": "r²SCAN", "program": "The DFT code and BoltzTraP2 26.3.1", "known_error": "In our tests on 28 metals, its plasma frequencies missed the measured ones by 13% in the median and were mostly too high, most of all in the magnets Fe and FeSn, at 1.7 and 2.6 times the measured."}, "notes": ["BoltzTraP2 interpolated the bands from 175 irreducible k-points. The sums over the Fermi surface are at 300 K, without spin–orbit coupling. The plasma frequency is Drude's, unscreened. All electrons are taken to have one mean free path λ, which isn't calculated. Correlations that make electrons heavier are left out."], "values": {"plasma_frequency_eV": 2.31, "rms_fermi_velocity_1e5_m_per_s": 2.68, "resistivity_times_mean_free_path_1e-16_ohm_m2": 26.3, "lowest_plasma_frequency_eV": 2.01, "highest_plasma_frequency_eV": 2.81, "resistivity_times_mean_free_path_along_best_axis_1e-16_ohm_m2": 18.1, "resistivity_times_mean_free_path_along_worst_axis_1e-16_ohm_m2": 33.9}, "structure": {"cell": {"a": 8.018, "c": 6.933}, "sites": [["Ti", "18h", 0.128, 0.872, 0.6495], ["Sn", "3a", 0, 0, 0], ["N", "3b", 0, 0, 0.5]], "relaxed_in": "r²SCAN", "starting_structure": "a calculated one from the Alexandria database"}, "ground_state": {"method": "r²SCAN", "program": "dft", "energy_above_hull_meV_per_atom": 66, "magnetic_order": "none"}, "notes_on_the_results": {"notes": ["The plasma frequency is 2.01 eV in the ab plane and 2.81 along c, with a root mean square of 2.31. On their own k-mesh, these sums have 0.46 states per eV and atom at the Fermi level.", "The resistivity times λ is 33.9 × 10⁻¹⁶ Ω m² in the ab plane and 18.1 along c, with a harmonic mean of 26.3."]}, "run_times": {"this_property": ["r²SCAN single point with band energies, 2 runs (8 atoms, 350 k-points): 9 s (bands at 85 k-points) and 12 s (bands at 175 k-points) on 4 vCPUs (AMD EPYC).", "r²SCAN single point with band energies (8 atoms, 350 k-points, bands at 320 k-points): 14 s on 16 vCPUs (AMD EPYC).", "BoltzTraP2, band interpolation and Boltzmann transport, 2 runs (8 atoms, 5 bands): 3 s (85 irreducible k-points) and 3 s (175 irreducible k-points) on 4 vCPUs (Intel Xeon).", "Together these used 5.5 vCPU-minutes."]}}